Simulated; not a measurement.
{"formula": "In2O3", "space_group": "R-3c", "property": "core-level binding energy in X-ray photoemission", "of": {"line": "In 3d5/2"}, "method": {"name": "HSE06 without the valence electrons' spin–orbit coupling, with a core electron taken out of one atom in a supercell of 80 atoms, and the valence electrons relaxed (ΔSCF)", "program": "dft", "known_error": "In our tests without moments, this calculation in HSE06 put 15 measured lines of elements past Ti too low by 0.4 to 2.8 eV, so only differences between one element's crystals should be set against measurements."}, "notes": ["The hole leaves the supercell charged. The DFT code adds 0.46 eV for its periodic images, with the electrons' permittivity of 4.3 to 4.5 that it gives in r²SCAN.", "Counted from the valence band's top, an energy tells as much of that top as of the atom's charge, and a spectrum that is counted from the Fermi level would lie higher.", "The energies are the calculation's own, with no measured line to set their scale. In the supercell, the DFT code's search for a lower state of the electrons was off. Satellites, vibrations and surfaces are left out.", "The remaining notes are on the crystal's structure and ground state.", "The measured crystal that matches it was made under high pressure, and may be only metastable at normal pressure.", "A real form can lie above another if it is made at high pressure or temperature. DFT can also misrank two forms, as r²SCAN puts rutile above anatase, and hcp Co above bcc.", "The gap of an oxide of Zn, Cd, In or tetravalent Sn in r²SCAN is often half the real one."], "caution": "The crystal's structure or ground state is in some doubt; see the notes after the results.", "structure": {"cell": {"a": 5.508, "c": 14.561}, "sites": [["In", "12c", 0, 0, 0.143], ["O", "18e", 0.2966, 0, 0.25]], "relaxed_in": "r²SCAN", "starting_structure": "a measured one from the Crystallography Open Database"}, "values": {"binding_energy_from_the_valence_band_top_eV": 439.04, "counted_from": "the valence band's top"}, "ground_state": {"method": "r²SCAN", "program": "dft", "energy_above_hull_meV_per_atom": 21, "magnetic_order": "none"}, "notes_on_the_results": {"notes": ["The same calculation in plain r²SCAN gives 442.08 eV. Part of that difference is the core's own, and alike in all of the element's crystals.", "The remaining notes are on the crystal's structure and ground state.", "The crystal lies 21 meV per atom above another structure of this formula, a measured one (COD 2310009) in space group Ia-3."]}, "run_times": {"this_property": ["HSE06 single point (10 atoms, 4×4×4 k-mesh): 7 s on 16 vCPUs (AMD EPYC).", "r²SCAN DFPT permittivity and Born charges with their ground state (10 atoms, 162 k-points, further k-points of its own for the field's response): 12 s on 16 vCPUs (AMD EPYC).", "pydefect, image-charge correction: 1 s on 4 vCPUs (AMD EPYC).", "HSE06 ΔSCF core-level binding energy from a ground state and a spin-polarised core-hole run (80 atoms, 2×2×2 k-mesh): 20 min on 32 vCPUs (AMD EPYC).", "r²SCAN single point (10 atoms, 4×4×4 k-mesh): 4 s on 4 vCPUs (AMD EPYC).", "r²SCAN ΔSCF core-level binding energy from a ground state and a spin-polarised core-hole run (80 atoms, 2×2×2 k-mesh): 41 s on 16 vCPUs (AMD EPYC).", "Together these used 11 vCPU-hours."]}}